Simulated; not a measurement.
{"formula": "GdPd", "space_group": "Cmcm", "property": "relaxed structure and ground state", "method": {"name": "vdW-DF-cx", "program": "VASP 6.6.1", "in_general": "The crystal is relaxed with density functional theory in VASP, a plane-wave PAW code, using vdW-DF-cx, a nonlocal van der Waals functional, with spin. DFT starts from a learned potential's guess (PET-MAD or PET-OMat) where that lies near the starting structure, and from the starting structure too where the guess goes far. A few collinear magnetic orders are tried wherever a moment survives, and the relaxation keeps the starting symmetry unless such an order lowers it. All this is at 0 K, for perfectly ordered crystals, without zero-point energy, spin–orbit coupling or a Hubbard U. VASP gives the energies, forces and stresses, and our own optimiser moves the atoms and the cell, with the stress corrected for the finite cutoff."}, "structure": {"cell": {"a": 3.719, "b": 10.561, "c": 4.512}, "sites": [["Gd", "4c", 0, 0.1374, 0.25], ["Pd", "4c", 0, 0.4136, 0.25]], "relaxed_in": "vdW-DF-cx", "starting_structure": "a measured one from the Crystallography Open Database", "before_relaxation": {"space_group": "Cmcm", "cell": {"a": 3.736, "b": 10.55, "c": 4.548}, "sites": [["Gd", "4c", 0, 0.14, 0.25], ["Pd", "4c", 0, 0.415, 0.25]]}}, "values": {"volume_Å3_per_atom": 22.15, "density_g_per_cm3": 9.88, "formation_energy_eV_per_atom": -0.863, "band_gap_eV": 0.0, "magnetic_order": "antiferromagnetic", "net_spin_moment_μB_per_formula_unit": 0.0, "largest_atomic_spin_moment_μB": 6.97}, "measured": ["Measured at an unlisted temperature: a = 3.736 Å, b = 10.550 Å and c = 4.548 Å (Comptes Rendus Hebdomadaires des Seances de l'Academie des Sciences, Serie B 266, 1483, 1968; COD 1522695). The relaxed volume is 1.1% smaller. In the measured cell, the relaxed fractional coordinates put every atom within 0.03 Å of its measured place."], "notes_on_the_results": {"notes": ["Relaxed GdPd: space group Cmcm, 4 atoms in the primitive cell, 22.15 Å³ per atom, 9.88 g/cm³", "Neighbours: Gd has 7 Pd (1 at 2.92, 4 at 2.97 and 2 at 3.01 Å) and 8 Gd (2 at 3.68, 2 at 3.72 and 4 at 3.77 Å). Pd has 2 Pd at 2.90 Å and 7 Gd (1 at 2.92, 4 at 2.97 and 2 at 3.01 Å).", "Formation energy: −0.863 eV per atom, from hcp Gd (space group P6_3/mmc, antiferromagnetic in vdW-DF-cx, unlike the real metal) and fcc Pd (space group Fm-3m).", "Magnetism: antiferromagnetic, with no net moment. Spins are opposed in all of the Gd–Gd pairs at 3.68 Å and in all at 3.72 Å. The spins form (110) layers 1.0 to 2.5 Å apart, two up and two down. The moments within atomic spheres, whose radii are about 0.4 of each atom's shortest bond and so grow with it, are Gd ±6.97 μB.", "This is the lowest state found from nine collinear starts. On the structure relaxed from parallel spins, rougher runs with fewer k-points give the states these energies in meV per Gd, by the share of Gd–Gd pairs that are opposed: this order (all at 3.68 Å, all at 3.71 Å, half at 3.77 Å and half at 5.61 Å), −3.4; all at 3.68 Å, none at 3.71 Å, all at 3.77 Å and none at 5.61 Å, −1.8; half at 3.68 Å, all at 3.71 Å, half at 3.77 Å and half at 5.61 Å, −1.3; half at 3.68 Å, none at 3.71 Å, half at 3.77 Å and all at 5.61 Å, −0.4; parallel, 0. With each relaxed and with the full k-points, this state lies 5.0 meV per Gd below parallel spins. The list leaves out further states, from −0.3 up.", "This order strains the crystal by up to 0.2%, which is averaged out in the structure above.", "Band gap (vdW-DF-cx): none, so it is a metal. The density of states at the Fermi level, averaged over about 0.1 eV, is 0.74 per eV per atom."]}, "run_times": {"this_calculation": ["VASP, vdW-DF-cx single point, 14 runs (spin-polarised): from 42 s (4 atoms, 240 k-points, light settings) to 20 min (8 atoms, 672 k-points) on 16 vCPUs, summing to 52 min.", "The learned potential PET-OMat, finite-difference Hessian to precondition DFT's relaxation, 3 runs: from 8 s (4 atoms) to 12 s (8 atoms) on 4 vCPUs (Intel Xeon), summing to 29 s.", "VASP, vdW-DF-cx relaxation, 4 runs (spin-polarised): from 5.8 min (4 atoms, 216 k-points, 4 steps) to 67 min (8 atoms, 672 k-points, 3 steps) on 16 vCPUs, summing to 99 min.", "VASP, vdW-DF-cx single point with band energies (8 atoms, 672 k-points, bands at 198 k-points, spin-polarised): 22 min on 16 vCPUs (AMD EPYC).", "Together these used 46 vCPU-hours."]}}